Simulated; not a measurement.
{"formula": "Sc2Mg2Ti", "space_group": "I4/mmm", "property": "optical response and colour of a metal", "method": {"name": "r²SCAN", "program": "dft", "known_error": "In our tests on 21 metals, its reflectance near 633 nm missed the measured one by 4 percentage points in the median, but by 19 to 28 in copper, TiN and AuAl₂, and in an earlier test by 38 in VN."}, "notes": ["The spectrum is that of independent particles, without local fields or spin–orbit coupling. The free electrons' damping isn't calculated, but taken as 0.1 eV. The transitions between bands are smeared by 0.1 eV, and their lifetimes, which would smooth peaks and dips, are left out.", "A reflectance is a flat surface's at normal incidence, and the colour is that of its mirror reflection in daylight. They and ε are means over polarisations. The film is free-standing and has that mean ε, and the sunlight is AM1.5G. The sphere is far smaller than the wavelength, and a value for a range is a mean over photon energy. The dip is the lowest clear local minimum from 390 to 750 nm, and its place is only rough.", "These are the figures of the magnetic order that is given, and can change much with that order. The plasma energy and colour can be far off if the moments are false.", "The lowest plasmon is taken as the first energy at which ε₁ rises through zero with an ε₂ under 2, or under 5 if that zero is sharp. The strongest peak of energy loss can lie far higher. Over 8 eV ε₁ often grazes zero, so the plasmon can be many eV wide, and another zero could have counted. Its energy hasn't been tested against measurement."], "caution": "The crystal's structure or ground state is in some doubt; see the notes after the results.", "structure": {"cell": {"a": 3.224, "c": 21.493}, "sites": [["Sc", "4e", 0, 0, 0.407], ["Mg", "4e", 0, 0, 0.2008], ["Ti", "2a", 0, 0, 0]], "relaxed_in": "r²SCAN", "starting_structure": "a calculated one from the Alexandria database"}, "values": {"unscreened_plasma_energy_of_free_electrons_eV": 2.58, "least_unscreened_plasma_energy_over_polarisations_eV": 1.86, "polarisation_of_plasmon_and_onset": "across c", "lowest_plasmon_eV": 12.95, "interband_onset_eV": null, "reflectance_percent": {"450 nm": 54, "550 nm": 64, "633 nm": 63, "650 nm": 63}, "permittivity_at_633_nm": {"ε1": -8.4, "ε2": 23}, "dip_in_reflectance": {"wavelength_nm": 440, "reflectance_percent": 53}, "interband_ε2": {"0.5 eV": 73, "0.75 eV": 47, "1 eV": 36, "1.25 eV": 38, "1.5 eV": 36, "2 eV": 22, "3 eV": 13, "5 eV": 3.2}, "plasmonic_quality_−ε1/ε2_at_633_nm": 0.37, "colour_CIELAB": {"L*": 83, "a*": -2, "b*": 7, "C*": 8}, "sunlight_absorbed_by_an_opaque_piece_percent": 37, "daylight_through_a_10_nm_film_percent": 23, "width_of_hyperbolic_range_eV": 0.0, "absorption_of_a_small_sphere_in_water_um2_per_um3": {"400 to 700 nm": 17, "700 to 1350 nm": 4.2}, "mean_interband_ε2_from_800_to_2500_nm": 43}, "ground_state": {"method": "r²SCAN", "program": "dft", "energy_above_hull_meV_per_atom": 14, "magnetic_order": "antiferromagnetic"}, "notes_on_the_results": {"notes": ["The free electrons' plasma energy is 2.58 eV (2.9 across c and 1.9 along c). The plasmon is given for light polarised across c, where the crystal conducts best. That polarisation's ε₁ first rises through zero at 0.99 eV, but with an ε₂ of 34 that is too damped to count as a plasmon. The lowest zero that is sharp, or has little loss, is the plasmon at 12.95 eV.", "Up to 8 eV, the mean ε₂ of the transitions between bands has a local peak of 4.4 at 5.4 eV. For light polarised across c, the ε₂ of the transitions between bands is already over 1 at 0.3 eV, the lowest energy that is looked at, so no onset is given. A clear window, in which it stays under 1 just above the plasmon, is looked for only where the plasmon lies under 5 eV.", "At 633 nm, depending on the polarisation, it reflects 61% across c and 69% along c, a contrast of 8 points.", "Between 0.5 and 5 eV, a small sphere of it in water absorbs with its most prominent peak at 4.92 eV, where its cross-section for each volume is 157 μm² per μm³ and ε is −4.0 + 2.8i for the polarisation that absorbs most. The sphere's plasmon needs ε₁ near −3.5 and a small ε₂.", "From 0.3 eV, the lowest energy that is looked at, to 1.03 eV, ε₁ is negative for one polarisation and positive for another, and that is the widest of several such stretches. But to count as hyperbolic it has to be larger in size than ε₂ in both, and no such range is 0.05 eV wide. Within that stretch it comes nearest at 0.72 eV, where ε is −15 + 51i across c and 18 + 54i along c.", "The remaining notes are on the crystal's structure and ground state.", "Only some starts reach its moments, and DFT often gives such a metal moments that the real one lacks, so this one's may not be real."]}, "run_times": {"this_property": ["r²SCAN single point with independent-particle optics (10 atoms, 432 k-points, 149 bands, k·p interpolation between the k-points, spin-polarised): 84 s on 16 vCPUs (AMD EPYC)."]}}